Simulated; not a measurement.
{"formula": "NpHAt2", "space_group": "R3m", "property": "Mössbauer parameters", "of": {"nucleus": "237Np"}, "method": {"name": "r²SCAN+rVV10", "program": "dft", "known_error": "In our tests its isomer shifts missed 6 measured ones by 6 mm/s on average, of a range of 92."}, "notes": ["The parameters are for atoms at rest. They are calculated with harder PAW data than usual. Velocities are for the γ ray of 59.54 keV. The coupling is eQVzz, for the ground level's tabulated quadrupole moment Q of +3886 mb (Stone, IAEA, INDC(NDS)-0833, 2021).", "The isomer shift is against NpAl₂, from the density at the nucleus by a straight line that is fitted to the measured shifts of 6 sites. So few sites, of which only one is in a metal, make the known error itself unsure. The one of Np(VI) was missed by 16 mm/s when it was left out of the fit. We haven't compared this nucleus's calculated couplings with measured ones.", "Spin–orbit coupling is left out, which can move the gradients at and beside Np and At. In our tests it moved some heavy elements' by next to nothing, and Bi's in Bi₂Se₃ by over half.", "The gradients are those of the magnetic state, whose order, uneven filling of the orbitals or slight distortion can give a site a gradient or an asymmetry that the structure's symmetry forbids.", "The remaining notes are on the crystal's structure and ground state.", "Nearly all the compounds of At from which the hull is built are copies of like elements' compounds, so a missing competing phase is likelier than usual.", "Spin–orbit coupling, left out unless a result names it, is strong in At. In our r²SCAN tests it raised four astatides' formation energies by 0.2 eV per At atom, lowered KAtF₄'s by as much, and narrowed the astatides' gaps by up to 0.9 eV.", "A partly filled 5f shell has several states in r²SCAN, and a calculation can end in one that is up to 0.1 eV per atom above the lowest, with another gap and another ranking of the magnetic orders.", "The ground state's moments on neptunium are the spins alone, without the orbital moments that spin–orbit coupling brings. The real moments on neptunium, and their order, may be quite different, or they may vanish.", "r²SCAN puts the filled 5f levels of neptunium too high and the empty ones too low, so the real gap may be much wider than r²SCAN's.", "With spin–orbit coupling a gap in r²SCAN+rVV10 is usually too narrow, so it needn't be nearer the real one than the gap without.", "r²SCAN+rVV10 can choose the wrong magnetic order, or give one to a crystal that really has none."], "caution": "The crystal's structure or ground state is in some doubt; see the notes after the results.", "values": {"sites": {"Np": {"isomer_shift_mm_per_s": 29, "quadrupole_coupling_mm_per_s": null}}}, "structure": {"cell": {"a": 4.15, "c": 24.022}, "sites": [["Np", "3a", 0, 0, 0], ["H", "3a", 0, 0, 0.3321], ["At", "3a", 0, 0, 0.5726], ["At", "3a", 0, 0, 0.7608]], "relaxed_in": "r²SCAN+rVV10", "starting_structure": "a guess, made by putting other elements into another crystal's structure, with its cell estimated from like compounds, by learned potentials and a fit to DFT's volumes"}, "ground_state": {"method": "r²SCAN+rVV10", "program": "dft", "energy_above_hull_meV_per_atom": 0, "magnetic_order": "antiferromagnetic", "kind_of_order_is_decided_in_this_method": false}, "notes_on_the_results": {"notes": ["At Np the calculation gives a quadrupole coupling eQVzz of +24.08 mm/s, from Vzz = +12.3 along c and η = 0.07, with Vzz in 10²¹ V/m².", "No quadrupole coupling is given as a value, since the f shell may be partly filled, and this calculation can't be relied on for which of its orbitals are filled.", "No hyperfine field is given, since at Np it usually comes mostly from the 5f electrons' orbital moment, which needs spin–orbit coupling.", "The remaining notes are on the crystal's structure and ground state.", "The crystal's relaxation began in space group Cm with 4 atoms in the primitive cell, and ended within 0.03 Å of the higher symmetry of space group R3m.", "The ground state's band edges weren't searched for again with spin–orbit coupling, so its gap with that may be too wide.", "Its orders lie further apart than couplings of spins could put them, mostly by their fillings of the 5f orbitals, so the order is in doubt."]}, "run_times": {"this_property": ["r²SCAN+rVV10 single point with electric field gradients, with its SCF unconverged, 2 runs (16 atoms, 108 k-points, spin-polarised, 800 eV cutoff): 36 to 79 min each on 16 vCPUs (Intel Xeon).", "r²SCAN+rVV10 single point with electric field gradients (16 atoms, 108 k-points, spin-polarised, 800 eV cutoff): 55 min on 32 vCPUs (Intel Xeon).", "Together these used 60 vCPU-hours."]}}